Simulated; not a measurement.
{"formula": "LaWN3", "space_group": "P4mm", "property": "electric field gradients and quadrupole couplings", "method": {"name": "r²SCAN", "program": "dft", "known_error": "In our tests on 74 crystals, 83 quadrupole couplings of various elements lay typically 10% from the measured ones, and within 25% four times in five, though small ones can be far off."}, "notes": ["The gradients are for atoms at rest. Vzz is the tensor's principal value of largest size. A coupling is the size of eQVzz/h, for the isotope's tabulated quadrupole moment Q (Stone, IAEA, INDC(NDS)-0833, 2021). A site's number counts its element's sites in the structure's order.", "Spin–orbit coupling is left out, which can move the gradients at and beside W. In our tests it moved some heavy elements' by next to nothing, and Bi's in Bi₂Se₃ by over half.", "We haven't compared a gradient at W with measurement, so the known error doesn't cover it."], "caution": "Some of these results are doubtful; see the notes after them.", "values": {"sites": {"La": {"Vzz_1e21_V_per_m2": 6.53, "asymmetry": 0.0, "isotope": "139La", "quadrupole_coupling_size_MHz": 32.5, "highest_NQR_line_MHz": 6.97}, "W": {"Vzz_1e21_V_per_m2": 30.7, "asymmetry": 0.0}, "N1": {"Vzz_1e21_V_per_m2": -2.74, "asymmetry": 0.0, "Vzz_axis": "along c (towards a neighbouring W)", "isotope": "14N", "quadrupole_coupling_size_MHz": 1.36, "highest_NQR_line_MHz": 1.02}, "N2": {"Vzz_1e21_V_per_m2": -0.79, "asymmetry": 0.46, "Vzz_axis": "along c", "isotope": "14N", "quadrupole_coupling_size_MHz": 0.388, "highest_NQR_line_MHz": 0.336}}}, "structure": {"cell": {"a": 3.908, "c": 4.402}, "sites": [["La", "1a", 0, 0, 0], ["W", "1b", 0.5, 0.5, 0.4649], ["N", "1b", 0.5, 0.5, 0.8723], ["N", "2c", 0.5, 0, 0.3683]], "relaxed_in": "r²SCAN", "starting_structure": "a calculated one from the Materials Project"}, "ground_state": {"method": "r²SCAN", "program": "dft", "energy_above_hull_meV_per_atom": 18, "magnetic_order": "none"}, "notes_on_the_results": {"notes": ["By Löwdin's projections, N1's p orbital along the axis of Vzz holds 1.40 electrons, and the two across it 1.35 each on average; N2's p orbital along the axis of Vzz holds 1.45 electrons, and the two across it 1.37 each on average. These counts move charge from anions to cations, so they compare only between sites with like neighbours, and to about 0.03 electron. In our tests an imbalance of under 0.2 electron followed the gradient poorly.", "At La and W, a coarser mesh of k-points may change the gradient by up to a quarter, or by 0.04 × 10²¹ V/m² where it is small.", "The remaining notes are on the crystal's structure and ground state.", "The crystal lies 18 meV per atom above another structure of this formula, one from the Materials Project in space group R3c.", "The ground state's bands, in r²SCAN, touch or overlap only slightly, and that functional can close a real gap."]}, "run_times": {"this_property": ["r²SCAN single point with electric field gradients, 2 runs (5 atoms): 25 s (2,560 k-points) and 43 s (5,850 k-points) on 4 vCPUs (Intel Xeon).", "r²SCAN single point (5 atoms, 1,296 k-points): 16 s on 4 vCPUs (Intel Xeon).", "Together these used 5.6 vCPU-minutes."]}}